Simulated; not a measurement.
{"formula": "MgMn5O9F", "space_group": "P1", "property": "band gap", "method": {"name": "HSE06, without phonons or spin–orbit coupling", "program": "dft", "known_error": "In our tests on 44 magnetic insulators of 3d metals, HSE06 missed the measured gap, mostly an edge of absorption, by 0.7 eV on average, and was usually too wide."}, "notes": ["Whether the gap is direct is left open, since the calculated cell is nearly 5 copies of a smaller one, whose bands it folds together.", "Excitations within a partly filled d shell can absorb light far below this gap.", "The remaining notes are on the crystal's structure and ground state.", "r²SCAN+U can choose the wrong magnetic order, or give one to a crystal that really has none."], "caution": "The crystal's structure or ground state is in some doubt; see the notes after the results.", "values": {"band_gap_eV": 2.96, "gap_type": null, "least_direct_gap_eV": null, "sizes_of_the_largest_moments_within_atomic_spheres_μB": {"Mn": 3.33}}, "structure": {"cell": {"a": 5.01, "b": 5.201, "c": 7.954, "alpha": 70.98, "beta": 72.58, "gamma": 78.13}, "sites": [["Mg", "1a", 0, 0, 0], ["Mn", "1a", 0.1023, 0.4732, 0.2875], ["Mn", "1a", 0.2964, 0.4986, 0.8895], ["Mn", "1a", 0.4772, 0.4773, 0.4896], ["Mn", "1a", 0.6982, 0.5196, 0.0855], ["Mn", "1a", 0.8804, 0.5049, 0.6965], ["O", "1a", 0.049, 0.292, 0.1165], ["O", "1a", 0.1191, 0.6512, 0.4601], ["O", "1a", 0.203, 0.2822, 0.772], ["O", "1a", 0.3573, 0.7149, 0.0274], ["O", "1a", 0.4708, 0.3119, 0.3075], ["O", "1a", 0.5185, 0.665, 0.6554], ["O", "1a", 0.6574, 0.3063, 0.9358], ["O", "1a", 0.7755, 0.7098, 0.2245], ["O", "1a", 0.9513, 0.7248, 0.8732], ["F", "1a", 0.8142, 0.2429, 0.5335]], "relaxed_in": "r²SCAN+U (U = 1.7 eV on Mn)", "starting_structure": "a calculated one from the Materials Project"}, "ground_state": {"method": "r²SCAN+U", "program": "dft", "energy_above_hull_meV_per_atom": 92, "band_gap_eV": 1.63, "magnetic_order": "ferrimagnetic", "kind_of_order_is_decided_in_this_method": false}, "notes_on_the_results": {"notes": ["The remaining notes are on the crystal's structure and ground state.", "Learned potentials relaxed some other structures of this formula and put them higher, and DFT didn't calculate them, so one may still be lower.", "The magnetic order is undecided, since the lowest states are too close to rank with confidence.", "The gap depends on the order: in r²SCAN+U and on the same k-points, another state, with opposed spins and no net moment, has a gap that is 0.09 eV wider."]}, "run_times": {"this_property": ["HSE06 single point with band energies (16 atoms, 40 k-points, bands at 8 k-points, spin-polarised): 60 s on 16 vCPUs (AMD EPYC)."]}}